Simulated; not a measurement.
{"formula": "Tm2O3", "space_group": "C2/m", "property": "band gap", "method": {"name": "HSE06, without phonons or spin–orbit coupling", "program": "our DFT code"}, "notes": ["Real 4f levels can lie within the gap, and absorb light below it.", "Coordinates of k are in the reciprocal axes of the conventional cell.", "The remaining notes are on the crystal's structure and ground state.", "Tm is calculated as trivalent, with its 4f electrons held in the core, so their moment and levels are left out. Its PAW file is pslibrary's, regenerated with an added f projector that was set by agreement with VASP.", "Tm's empty 4f level may really lie below the conduction band, and narrow the gap."], "caution": "The crystal's structure or ground state is in some doubt; see the notes after the results.", "structure": {"cell": {"a": 13.711, "b": 3.404, "c": 8.428, "beta": 100.17}, "sites": [["Tm", "4i", 0.1352, 0, 0.4866], ["Tm", "4i", 0.191, 0, 0.1372], ["Tm", "4i", 0.4673, 0, 0.1861], ["O", "2a", 0, 0, 0], ["O", "4i", 0.0297, 0, 0.6568], ["O", "4i", 0.2928, 0, 0.3772], ["O", "4i", 0.3255, 0, 0.0311], ["O", "4i", 0.3726, 0, 0.7184]], "relaxed_in": "r²SCAN", "starting_structure": "a calculated one from the Open Quantum Materials Database"}, "values": {"band_gap_eV": 5.77, "gap_type": "indirect", "valence_top_at": "Γ", "conduction_bottom_at": "zone-boundary point k = (1, 0, 0)", "least_direct_gap_eV": 5.95, "least_direct_gap_at": "Γ"}, "measured": ["Measured on Tm2O3 (Ia-3): band gap 5.4 eV.", "Measured on Tm2O3 (Ia-3): band gap 5.48 eV (optical spectra).", "Measured on Tm2O3 (Ia-3): band gap 5.4 eV (optical edge)."], "ground_state": {"method": "r²SCAN", "program": "our DFT code", "energy_above_hull_meV_per_atom": 38, "band_gap_eV": 4.77, "magnetic_order_without_4f_moments": "none"}, "notes_on_the_results": {"notes": ["The remaining notes are on the crystal's structure and ground state.", "The crystal lies 38 meV per atom above another structure of this formula, a measured one (COD 1520870) in space group Ia-3."], "on_the_method": {"known_error": "In our tests on crystals other than halides to which it gave 4 to 6 eV, HSE06 missed 14 measured band gaps by 0.4 eV on average, nearly always too narrow, and 28 edges of absorption by as much, either way."}}, "run_times": {"this_property": ["Our DFT code, HSE06 single point with band energies (15 atoms, 36 k-points, bands at 4 k-points): 98 s on 16 vCPUs (AMD EPYC)."]}}